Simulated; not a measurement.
{"formula": "SrVO3", "space_group": "P-1", "property": "orbital make-up of the electronic states", "method": {"name": "r²SCAN+U (U = 1 eV on V), with Löwdin's projections of the states", "program": "our DFT code", "known_error": "In our tests on eleven compounds of Cr to Ni, VASP's U, which acts on other orbitals than our DFT code's, gave the d states 1 to 9 points more of the valence edge, in one made the lowest empty state another band's, and moved the d states' centre up by up to 0.4 eV and the anion's p down by up to 0.6 in the five where those were compared, while another choice of orbitals often changes a share by 10 to 60% of itself."}, "notes": ["Our DFT code projects the states on free atoms' orbitals, made orthogonal by Löwdin's method, and our own script averages over energy, so counts and shares are approximate.", "A shell's centre is the mean energy of the middle 80% of its filled states, over all its element's atoms, and its marks are the means around their 10% and 90% points. Its count includes its share of the bonds, so a formally empty shell has one too.", "What a shell has below the lowest energy that is counted, as in the 2s bands of N, O and F, is left out, so its count can be short.", "Energies are from the valence-band top, and states are counted down to −12 eV. A shell may have gaps between its marks, so its centre is a mean and needn't be a level. Weight in a distant band can pull a mark far out, and the centre too.", "The U lowers the filled states of the shell that it acts on and raises the empty ones, so these figures depend on its size.", "The shares of the highest filled and the lowest empty state are means over any states that are degenerate with them. Those within 0.3 eV can differ, since a flatter band nearby can outweigh that state.", "The rest of the states lies in shells that aren't named, such as most elements' outer s, or in no orbital, as between the atoms. Most metals' empty p shells aren't projected on, so their neighbours' counts and shares take in part of that weight.", "The empty d shell of Sr is projected on for the shares, and not for the counts.", "The d shell of Sr is wide enough to take in part of the neighbours' states, so its weight in the filled states can be too high.", "The remaining notes are on the crystal's structure and ground state.", "r²SCAN+U can choose the wrong magnetic order, or give one to a crystal that really has none.", "A U can give moments to a compound with one d electron that really has none, as it does the metal SrVO₃, and VO₂, whose ions really pair."], "caution": "The crystal's structure or ground state is in some doubt; see the notes after the results.", "structure": {"cell": {"a": 5.158, "b": 5.398, "c": 5.732, "alpha": 112.85, "beta": 99.1, "gamma": 91.74}, "sites": [["Sr", "2i", 0.2283, 0.331, 0.1823], ["V", "2i", 0.2568, 0.9654, 0.5841], ["O", "2i", 0.0071, 0.7716, 0.2935], ["O", "2i", 0.2575, 0.8563, 0.8266], ["O", "2i", 0.4653, 0.2469, 0.5717]], "relaxed_in": "r²SCAN+U (U = 1 eV on V)", "starting_structure": "a calculated one from the Alexandria database"}, "values": {"filled_shells": {"V 3d": {"electrons_per_atom": 3.0, "centre_eV": -3.75, "lower_mark_eV": -5.5, "upper_mark_eV": -0.1}, "O 2p": {"electrons_per_atom": 5.0, "centre_eV": -3.87, "lower_mark_eV": -5.3, "upper_mark_eV": -2.4}}, "shares_within_0.3_eV_of_the_valence_band_top_percent": {"V 3d": 72, "O 2p": 24, "Sr 4d": 2, "the rest": 2}, "shares_within_0.3_eV_of_the_conduction_band_bottom_percent": {"V 3d": 76, "O 2p": 18, "Sr 4d": 3, "the rest": 2}, "shares_of_the_highest_filled_state_percent": {"V 3d": 69, "O 2p": 28, "Sr 4d": 1, "the rest": 2}, "shares_of_the_lowest_empty_state_percent": {"V 3d": 78, "O 2p": 15, "Sr 4d": 5, "the rest": 2}}, "ground_state": {"method": "r²SCAN+U", "program": "our DFT code", "energy_above_hull_meV_per_atom": 80, "magnetic_order": "antiferromagnetic"}, "notes_on_the_results": {"notes": ["The remaining notes are on the crystal's structure and ground state.", "The crystal lies 80 meV per atom above another structure of this formula, one built by analogy with a form of CaVO₃, in space group Cmmm.", "Another structure of this formula, a measured one (COD 1512117) in space group Pm-3m, lies 68 meV per atom below the crystal.", "Against the structure on which the magnetic orders were first compared, the lowest one's relaxation strains the crystal by up to 1.4% and shifts atoms by up to 0.05 Å.", "The electrons with a U may settle in several states, and this is the lowest that a search found in this cell."]}, "run_times": {"this_property": ["Our DFT code, r²SCAN+U single point with density of states, 2 runs (20 atoms, 75 k-points, 726-point k-mesh for the density of states, spin-polarised): 2.0 to 8.8 min each on 16 vCPUs.", "Of these, the runs added for the analysis of the shells (methods run: r²SCAN+U) used 33 vCPU-minutes.", "Of these, the runs added for the analysis of the band edges (methods run: r²SCAN+U) used 2.3 vCPU-hours.", "A calculation may also rest on runs that weren't added for it."]}}